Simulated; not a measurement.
{"title": "Dissociative adsorption, on bare Re(0001): MoCl₅ dissociates at its bond to Cl", "sort": "dissociative adsorption", "process": "Steps of this sort occur in chemical vapour and atomic layer deposition. These molecules and this surface are one of many combinations that were calculated for comparison, and need not be a working process.", "equation": "MoCl₅ → MoCl₄* + Cl*", "notation": "A star marks what is bound to the surface.", "surface": "bare Re(0001)", "molecules": ["MoCl₅, molybdenum pentachloride"], "series": [{"series": "on several surfaces: MoCl₅ dissociates at its bond to Cl", "what_changes": "the surface", "here": "bare Re(0001)"}, {"series": "on bare Re(0001): MCl₅ dissociates at its bond to Cl", "what_changes": "the central atom M", "here": "Mo"}, {"series": "on bare Re(0001): a precursor of Mo dissociates at its bond to Cl", "what_changes": "the rest of the precursor", "here": "MoCl₅"}], "method": {"slab": "The slab was cut from the bulk crystal, with 4 atomic layers. The lowest 2 are held at the bulk's places. The cell has r²SCAN+rVV10's own lattice constants. For this record DFT relaxed all but the 32 held atoms of the slab's 64 (Re₆₄), in a periodic cell of 11.01 by 11.01 Å at 120° (1.05 nm²) that is 25 Å high.", "dft": "Plane-wave PAW DFT in our DFT code, with a cutoff of 510 eV (around which the plane waves fade out), a 3×3 mesh of k-points centred on Γ, Gaussian smearing of 0.2 eV and a dipole correction. Each gas is one molecule in a box, at the same cutoff. Structures were converged on r²SCAN+rVV10's own forces, to 0.03 eV/Å unless a doubt says otherwise, by our optimiser, in which a learned potential only chooses the next point. Each energy is then a single point with a search for lower electronic states, magnetic ones included. The values in rev-vdW-DF2 and RPBE are such single points on r²SCAN+rVV10's structures, and not those methods' own minima or saddles. RPBE has no dispersion term, so can put a state that dispersion binds, as it does a large adsorbed molecule, far too high.", "search": "Paths were searched with the potential PET-MAD (PET-MAD-S 1.6, learned from r²SCAN without spin), with D3(BJ) added. From 6 choices of reacting atoms it relaxed 224 poses with the bonds half made, tried to climb from 36 of them to saddles, and drove the bonds from 20 other starts, and found 27 paths, repeats included. The choices were of these sorts: over one Re atom; with the molecule's Mo brought to a Re atom bonded to nine Re, and its Cl to a Re atom bonded to nine Re; with only the ligand brought to a Re atom bonded to nine Re. A second learned potential made 178 further searches for saddles and relaxed 200 poses of the adsorbed gas. One of the lowest paths was then tried in DFT. A lower path, or another reaction altogether, may exist. Any barrier between the gas and the path's start wasn't searched for in DFT.", "zero_point_terms": "They are harmonic, from the vibrations of 8 atoms at and around the reacting bonds, with all the others held. Each is for r²SCAN+rVV10's own states, and needn't suit a method whose value is between others.", "warnings": "The optimiser's points go through the program's interface for dynamics, which can warn of a trajectory's energy whenever the search jumps to an unrelated structure. A real change of electronic state at a given structure shows against its single point, and is then listed as a doubt."}, "known_errors": ["This sort of step missed our check against measurements. Against 10 barriers from the gas to the dissociation of H₂, CH₄ and NH₃ on elemental metals, derived from experiments, r²SCAN+rVV10 was off by 0.34 eV on average (55% of their mean size), and too low in 9. Of 24 differences over 0.3 eV between those cases, r²SCAN+rVV10 had the right sign in 24, and was off by 0.26 eV (35%) on average. Most of the references are for a rigid face, where ours relaxes. That of H₂ on Ru is on the way in from the gas, where ours is a later saddle. No precursor was checked.", "In 97 random steps of this kind, searched with one potential, a second search with twice the tries found a path more than 0.1 eV lower, or one with no barrier, in 16, where barriers averaged 0.9 eV. Three slower ones hadn't ended, and neither search can find a mechanism that wasn't among its routes.", "On our structures, mostly of non-metals, VASP's single points repeated 133 of r²SCAN+rVV10's barriers to 0.008 eV on average (1% of their mean size), and 159 reaction energies to 0.012 eV (1%). A finer k-mesh moved such values by under 0.01 eV on average (under 1%), and by 0.17 eV at most.", "Energies are electronic ones, extrapolated to no smearing, with no zero-point, thermal or entropy terms and no spin–orbit coupling. They hold for this slab and coverage, and the slab's size wasn't varied for this case."], "reacting_bonds": {"site_and_mechanism": "with the molecule's Mo brought to a Re atom bonded to nine Re, and its Cl to a Re atom bonded to nine Re", "bonds_to_break": ["Mo65–Cl67"], "pairs_that_the_search_drew_together": ["Mo65–Re53", "Cl67–Re49"]}, "outcome": "No barrier was found along this path. DFT followed it downhill to the reacted state. It starts 0.91 eV below the reactants apart, with the gas's nearest atom 3.8 Å from one of the surface's. The gas can also stay whole, as the adsorbed complex, and the barrier from that is unknown.", "values": [{"quantity": "barrier from the path's start to its end", "definition": "No saddle was found, in r²SCAN+rVV10. The other methods didn't test that.", "eV": {"r²SCAN+rVV10": 0.0}}, {"quantity": "adsorption energy", "definition": "The energy of the adsorbed complex less that of the reactants apart. It's negative where the gas binds, before it reacts. Only places near the reacting sites were searched.", "eV": {"r²SCAN+rVV10": -5.58, "rev-vdW-DF2": -4.91, "RPBE": -2.83}, "agreement": "The slab's 2 methods with dispersion agree on the sign, and span 0.67 eV, or 12% of r²SCAN+rVV10's value. RPBE, without dispersion, has the same sign as r²SCAN+rVV10.", "zero_point_term_to_add_eV": {"r²SCAN+rVV10": 0.02}}, {"quantity": "reaction energy", "definition": "The energy of the path's end less that of the reactants apart. It's negative where the step releases energy. The product is the minimum in which this path ends, and may not be the lowest.", "eV": {"r²SCAN+rVV10": -5.66, "rev-vdW-DF2": -4.97, "RPBE": -2.79}, "agreement": "The slab's 2 methods with dispersion agree on the sign, and span 0.69 eV, or 12% of r²SCAN+rVV10's value. RPBE, without dispersion, has the same sign as r²SCAN+rVV10.", "zero_point_term_to_add_eV": {"r²SCAN+rVV10": 0.02}}, {"quantity": "reaction energy to the lowest product found", "definition": "The same equation's energy, to the lowest product of a separate search over sites and conformers, which a learned potential proposed and DFT relaxed. No path to that product was calculated. This case's series take this value. Its route or site, before it relaxed: with only the ligand brought to a Re atom bonded to nine Re. In it Mo65 is bonded to Cl70, Cl66, Cl69, Re50, Cl68, Re54, Re55 and Re49; Cl67 is bonded to Re56, Re52 and Re53.", "eV": {"r²SCAN+rVV10": -6.51, "rev-vdW-DF2": -5.7, "RPBE": -3.39}, "agreement": "The slab's 2 methods with dispersion agree on the sign, and span 0.81 eV, or 12% of r²SCAN+rVV10's value. RPBE, without dispersion, has the same sign as r²SCAN+rVV10."}], "states": {"about": "All of these are r²SCAN+rVV10's, unless a key names another method. An atom's number is its place in the cell, and a bonded neighbour is any atom within about 1.3 times the sum of the covalent radii, which at a saddle can be a mere contact. Energies count from the surface before the step, with any arriving gas far away. Atoms' moments are Hirshfeld's. Where a molecule has no bound empty level, its LUMO is a state of its box. A d band's centre is taken from 10 eV below the Fermi level to 5 eV above. The dipole is the whole cell's, and is positive where its positive end is on top.", "in_order": [{"state": "the surface before the step", "is": "a minimum", "bonded_neighbours_Å": {"Re49": "9 Re at 2.62 to 2.75", "Re53": "9 Re at 2.62 to 2.75"}, "bader_charges_e": {"Re49": -0.08, "Re53": -0.08}, "work_function_eV": 5.12, "d_band_centres_from_the_fermi_level_eV": {"Re49": -0.62, "Re53": -0.62}, "dipole_e_Å": 0.11}, {"state": "the arriving gas", "is": "a molecule of MoCl₅", "lengths_Å": {"Mo65–Cl67": 2.31}, "bonded_neighbours_Å": {"Mo65": "Cl70 2.22, Cl69 2.23, Cl66 2.24, Cl68 2.31, Cl67 2.31", "Cl67": "Mo65 2.31"}, "bader_charges_e": {"Mo65": 2.08, "Cl67": -0.46}, "moments_muB": {"molecule": 1.0, "Mo65": 0.79}, "homo_lumo_gap_eV": {"r²SCAN+rVV10": 0.49}}, {"state": "the adsorbed complex", "is": "a minimum off the path, the lowest that was found with the gas whole, which may lie at another site", "energy_eV": -5.58, "lengths_Å": {"Mo65–Cl67": 2.41, "Mo65–Re53": 2.61, "Mo65–Re57": 2.73}, "bonded_neighbours_Å": {"Re53": "9 Re at 2.59 to 2.85, Mo65 2.61, Cl66 2.62", "Re57": "Cl70 2.49, 9 Re at 2.66 to 2.85, Mo65 2.73", "Mo65": "Cl69 2.36, Cl70 2.40, Cl67 2.41, Cl68 2.50, Cl66 2.61, Re53 2.61, Re57 2.73, Re56 3.01", "Cl67": "Mo65 2.41, Re56 2.43"}, "bader_charges_e": {"Re53": 0.0, "Re57": 0.04, "Mo65": 1.42, "Cl67": -0.52, "sum over the atoms from the gas": -1.24}, "moments_muB": {"cell": 1.28, "Re53": -0.05, "Re57": -0.06, "Mo65": 1.06, "Cl67": 0.04}, "work_function_eV": 5.73, "dipole_e_Å": -0.25, "other_bonds_since_the_reactants": "Re49–Cl66, Re52–Cl66, Re53–Cl66, Re56–Mo65, Re56–Cl67, Re57–Mo65, Re57–Cl70 and Re58–Cl68 formed"}, {"state": "the path's start", "is": "no minimum, but the point from which DFT's free relaxation began, as the potential's search placed it", "energy_eV": -0.91, "lengths_Å": {"Mo65–Cl67": 2.4, "Mo65–Re53": 5.1, "Cl67–Re49": 3.89}}, {"state": "the path's end", "is": "a minimum", "energy_eV": -5.66, "lengths_Å": {"Mo65–Cl67": 3.38, "Mo65–Re53": 2.56, "Cl67–Re49": 2.45}, "bonded_neighbours_Å": {"Re49": "Cl67 2.45, 9 Re at 2.63 to 2.86", "Re53": "Cl67 2.52, Mo65 2.56, 9 Re at 2.72 to 2.86", "Mo65": "Cl70 2.31, Cl69 2.41, Cl66 2.51, Cl68 2.52, Re53 2.56, Re56 2.68, Re57 2.85", "Cl67": "Re54 2.45, Re49 2.45, Re53 2.52"}, "bader_charges_e": {"Re49": 0.09, "Re53": 0.02, "Mo65": 1.26, "Cl67": -0.52, "sum over the atoms from the gas": -1.43}, "moments_muB": {"cell": 1.03, "Re49": 0.0, "Re53": -0.1, "Mo65": 0.87, "Cl67": 0.0}, "work_function_eV": 5.31, "dipole_e_Å": -0.01, "other_bonds_since_the_reactants": "Re52–Cl66, Re53–Cl67, Re54–Cl67, Re55–Cl68, Re56–Mo65, Re56–Cl68, Re57–Mo65, Re57–Cl69 and 1 more formed"}]}, "structures": {"about": "Positions in Å of the reacting groups and the atoms that hold them, with the vacuum along +z. The slab is periodic in its plane, so two bonded atoms may be printed a cell apart. The minima and saddles are r²SCAN+rVV10's.", "the path's start": "Re49 1.37 0.79 12.62; Re52 2.75 -1.59 12.62; Re53 4.12 0.80 12.63; Re54 2.75 3.18 12.62; Re55 6.88 -3.97 12.61; Re56 5.50 -1.59 12.62; Re57 6.88 0.79 12.62; Re60 8.25 -1.59 12.61; Mo65 4.28 0.27 17.70; Cl66 3.79 -1.65 16.62; Cl67 2.86 1.43 16.16; Cl68 5.62 -0.83 19.22; Cl69 6.03 1.40 16.85; Cl70 3.02 1.09 19.36", "the path's end": "Re49 1.34 0.77 12.61; Re52 2.77 -1.63 12.67; Re53 4.19 0.81 12.81; Re54 2.75 3.24 12.62; Re55 6.87 -3.98 12.59; Re56 5.56 -1.60 12.57; Re57 6.90 0.84 12.76; Re60 8.29 -1.62 12.63; Mo65 5.30 -0.25 14.86; Cl66 3.39 -1.86 15.09; Cl67 2.57 1.70 14.52; Cl68 6.85 -2.23 14.75; Cl69 7.31 1.04 15.17; Cl70 4.53 0.65 16.85"}, "run_times": ["search for the step's paths with the learned potential PET-MAD and D3(BJ) (70 atoms): 2,012 s on 16 vCPUs (AMD EPYC).", "first guesses at the step's saddles with the learned potential PET-MAD and D3(BJ) (70 atoms): 245 s on 16 vCPUs (AMD EPYC).", "searches for saddles and their ends with a learned potential, and not DFT, 3 runs (70 atoms): 28 to 104 s each on one shared H100.", "turning groups about their bonds, with no energies: 2 s on 4 vCPUs (Intel Xeon).", "relaxations with a learned potential, and not DFT, 2 runs (70 atoms): 38 to 59 s each on one shared H100.", "checks of the proposed structures with the learned potential PET-MAD and D3(BJ), 2 runs (70 atoms): 18 to 173 s each on 8 vCPUs (AMD EPYC, Intel Xeon).", "r²SCAN+rVV10 relaxation in our DFT code, with the learned potential PET-MAD choosing the steps (64 atoms): 89 s on 16 vCPUs (AMD EPYC).", "r²SCAN+rVV10 single point in our DFT code, with a search for lower electronic states (64 atoms): 627 s on 16 vCPUs (AMD EPYC).", "r²SCAN+rVV10 relaxation of a molecule in our DFT code, with the learned potential PET-MAD choosing the steps (6 atoms): 71 s on 8 vCPUs (AMD EPYC).", "r²SCAN+rVV10 single point of a molecule in our DFT code, with a search for lower electronic states (6 atoms): 48 s on 8 vCPUs (AMD EPYC).", "r²SCAN+rVV10 search for saddles and their ends in our DFT code, with the learned potential PET-MAD choosing the steps (70 atoms): 1,364 s on 32 vCPUs (AMD EPYC).", "r²SCAN+rVV10 single point in our DFT code, with a search for lower electronic states, 10 runs (70 atoms): 289 to 740 s each on 32 vCPUs (AMD EPYC, AMD EPYC 9755, Intel Xeon).", "r²SCAN+rVV10 relaxation in our DFT code, with the learned potential PET-MAD choosing the steps, 8 runs (70 atoms): 383 to 12,155 s each on 32 vCPUs (Intel Xeon).", "search for the lowest product with the learned potential PET-MAD and D3(BJ) (70 atoms): 515 s on 16 vCPUs (AMD EPYC).", "rev-vdW-DF2 single point in our DFT code, with a search for lower electronic states (70 atoms): 520 s on 32 vCPUs (Intel Xeon).", "RPBE single point in our DFT code, with a search for lower electronic states (70 atoms): 303 s on 32 vCPUs (Intel Xeon).", "rev-vdW-DF2 single point of a molecule in our DFT code, with a search for lower electronic states (6 atoms): 30 s on 8 vCPUs (AMD EPYC).", "RPBE single point of a molecule in our DFT code, with a search for lower electronic states (6 atoms): 20 s on 8 vCPUs (AMD EPYC).", "rev-vdW-DF2 single point in our DFT code, with a search for lower electronic states (64 atoms): 375 s on 16 vCPUs (Intel Xeon).", "RPBE single point in our DFT code, with a search for lower electronic states (64 atoms): 886 s on 16 vCPUs (Intel Xeon).", "rev-vdW-DF2 single points on 2 structures in our DFT code, with a search for lower electronic states (70 atoms): 886 s on 32 vCPUs (Intel Xeon).", "RPBE single points on 2 structures in our DFT code, with a search for lower electronic states (70 atoms): 430 s on 32 vCPUs (AMD EPYC 9755).", "r²SCAN+rVV10 force constants by finite differences in our DFT code, 2 runs (70 atoms): 3,262 to 3,340 s each on 32 vCPUs (AMD EPYC 9755, Intel Xeon).", "r²SCAN+rVV10 force constants by finite differences in our DFT code (6 atoms): 450 s on 8 vCPUs (Intel Xeon).", "r²SCAN+rVV10 force constants by finite differences in our DFT code (64 atoms): 922 s on 16 vCPUs (Intel Xeon)."]}